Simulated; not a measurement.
{"formula": "La2FeGaO6", "space_group": "P2_1/c", "property": "phonon spectrum", "method": {"name": "harmonic phonons by finite displacements in r²SCAN+U", "program": "The DFT code for the forces and phonopy 4.13 for the interpolation, with our own scripts for the force constants and sums", "known_error": "In our tests of r²SCAN on magnetic insulators, mostly with a U, the highest optical frequency at Γ, without any longitudinal shift, was typically 1% from the measured one and at worst 35% (17 crystals), and the entropy, which lacks the spins' part, up to 22% too low (4)."}, "notes": ["The force constants are from frozen waves at 8 distinct wavevectors, on a superlattice that is at least 11 Å across.", "Its magnetic state has less symmetry than its space group, as has any distortion that comes with it, which can split modes, and where it makes two kinds of one named point, the softer is listed.", "The LO–TO splitting is from Born charges and ε∞ found by perturbation theory with PBEsol+U, on the crystal as relaxed in PBEsol+U, with a U of 3.5 eV on Fe, so the longitudinal modes and the highest frequency are less sure than the rest.", "The sums over the modes are given whether or not the crystal survives to each temperature, and leave out anharmonicity, thermal expansion and the spins' part.", "An instability between the calculated wavevectors could be missed, as could a weak one to a uniform strain.", "The Debye temperature is that of a Debye spectrum with the same mean frequency, and can lie far from the usual one, which rests on the sound waves.", "The dispersion's lines are in the reciprocal axes of the conventional cell, and run from Γ up to the wave that doubles the primitive cell. A point with * is interpolated, which is least sure for the lowest branches, and can make a real mode imaginary. At ζ = 0 the longitudinal modes have their shift for that direction. The moments make some equivalent directions unlike. Each line is only one of those, and its indices don't say which.", "Wavevectors q are in the reciprocal axes of the conventional cell.", "The remaining notes are on the crystal's structure and ground state.", "In our tests on oxides, the gap in r²SCAN with a U missed measured ones by 0.5 eV on average, and was about as often too wide as too narrow.", "r²SCAN+U can choose the wrong magnetic order, or give one to a crystal that really has none."], "structure": {"cell": {"a": 5.545, "b": 5.55, "c": 9.595, "beta": 125.24}, "sites": [["La", "4e", 0.2567, 0.0281, 0.7502], ["Fe", "2a", 0, 0, 0], ["Ga", "2d", 0.5, 0, 0.5], ["O", "4e", 0.178, 0.0131, 0.2522], ["O", "4e", 0.262, 0.7172, 0.0397], ["O", "4e", 0.3224, 0.2211, 0.0398]], "relaxed_in": "r²SCAN+U (U = 2.5 eV on Fe)", "starting_structure": "a calculated one from the Materials Project"}, "values": {"has_imaginary_modes": false, "highest_frequency_cm-1": 689, "optical_frequencies_at_gamma_cm-1": [78, 84, 104, 110, 117, 131, 133, 138, 139, 153, 159, 159, 165, 165, 167, 174, 179, 194, 238, 241, 254, 259, 261, 263, 267, 281, 295, 295, 299, 302, 303, 308, 315, 316, 325, 330, 343, 344, 398, 407, 412, 414, 415, 417, 421, 436, 489, 497, 527, 527, 539, 545, 549, 569, 608, 662, 689], "frequencies_at_zone_boundary_cm-1": {"q = (0, 0, 1/2)": [63, 63, 71, 71, 113, 113, 115, 115, 124, 124, 126, 126, 148, 148, 168, 168, 176, 176, 195, 196, 211, 211, 244, 245, 260, 260, 270, 270, 279, 279, 294, 294, 313, 313, 314, 315, 328, 328, 333, 333, 401, 402, 413, 413, 422, 422, 452, 452, 470, 470, 503, 503, 534, 534, 559, 559, 620, 620, 681, 681], "q = (1/2, 1/2, 1/2)": [73, 73, 86, 86, 101, 101, 105, 105, 108, 108, 141, 141, 164, 164, 169, 169, 196, 196, 208, 209, 244, 244, 245, 246, 264, 264, 276, 277, 283, 283, 298, 298, 299, 300, 335, 336, 339, 340, 347, 347, 378, 378, 385, 385, 417, 417, 494, 495, 495, 496, 527, 527, 538, 538, 550, 551, 614, 616, 656, 657], "q = (1/2, 0, 1/2)": [77, 78, 86, 86, 93, 93, 111, 111, 119, 119, 131, 131, 169, 169, 176, 176, 189, 190, 200, 201, 220, 220, 221, 222, 257, 257, 270, 271, 276, 276, 286, 286, 309, 309, 318, 318, 320, 320, 368, 368, 374, 374, 375, 375, 452, 452, 458, 458, 491, 491, 512, 512, 524, 524, 536, 536, 653, 653, 672, 672], "q = (0, 1/2, 1/2)": [81, 82, 86, 86, 96, 97, 100, 100, 118, 119, 124, 124, 183, 183, 183, 183, 200, 200, 200, 201, 230, 230, 249, 249, 268, 268, 269, 270, 274, 274, 281, 281, 306, 306, 317, 318, 354, 355, 360, 361, 377, 378, 379, 380, 458, 458, 476, 476, 482, 482, 487, 488, 511, 511, 523, 523, 662, 662, 664, 665], "q = (1/2, 0, 0)": [82, 86, 87, 92, 92, 98, 106, 109, 111, 115, 116, 120, 170, 171, 183, 184, 195, 198, 202, 205, 222, 226, 228, 234, 235, 242, 251, 259, 274, 282, 293, 295, 302, 303, 307, 311, 341, 346, 348, 351, 374, 374, 375, 380, 451, 460, 463, 474, 493, 506, 506, 507, 510, 512, 516, 527, 666, 667, 668, 670], "q = (0, 1/2, 0)": [83, 83, 86, 86, 98, 98, 116, 116, 119, 119, 127, 127, 166, 166, 194, 194, 198, 198, 206, 206, 209, 209, 254, 254, 264, 264, 271, 271, 286, 286, 290, 290, 309, 309, 320, 320, 326, 327, 359, 359, 377, 377, 401, 401, 452, 452, 465, 465, 472, 472, 503, 503, 525, 525, 533, 533, 646, 646, 667, 667], "q = (1/2, 1/2, 0)": [83, 83, 84, 84, 99, 99, 100, 100, 121, 122, 125, 125, 180, 180, 181, 181, 211, 211, 217, 217, 218, 218, 233, 233, 266, 266, 267, 267, 290, 290, 295, 295, 316, 316, 320, 321, 345, 346, 348, 348, 370, 371, 373, 374, 453, 453, 487, 487, 490, 490, 505, 505, 532, 532, 545, 545, 645, 646, 648, 648]}, "dispersion_cm-1": {"(ζ, 0, 0)": {"ζ = 0": [0, 0, 0, 78, 84, 104, 110, 117, 131, 133, 138, 139, 153, 159, 162, 165, 165, 174, 179, 186, 194, 238, 242, 254, 259, 263, 267, 281, 292, 295, 297, 299, 303, 306, 315, 316, 317, 325, 343, 344, 398, 407, 412, 414, 415, 417, 421, 436, 489, 497, 500, 527, 528, 539, 549, 554, 608, 624, 662, 689], "ζ = 1/4*": [57, 60, 81, 84, 96, 103, 111, 112, 119, 128, 130, 132, 157, 167, 170, 175, 176, 177, 182, 198, 211, 215, 228, 244, 254, 271, 275, 275, 279, 288, 289, 298, 300, 301, 313, 321, 329, 332, 336, 339, 383, 388, 394, 405, 431, 435, 440, 473, 474, 503, 511, 519, 519, 525, 529, 537, 640, 642, 667, 685], "ζ = 1/2": [82, 86, 87, 92, 92, 98, 106, 109, 111, 115, 116, 120, 170, 171, 183, 184, 195, 198, 202, 205, 222, 226, 228, 234, 235, 242, 251, 259, 274, 282, 293, 295, 302, 303, 307, 311, 341, 346, 348, 351, 374, 374, 375, 380, 451, 460, 463, 474, 493, 506, 506, 507, 510, 512, 516, 527, 666, 667, 668, 670]}, "(0, ζ, 0)": {"ζ = 0": [0, 0, 0, 78, 85, 104, 110, 119, 131, 133, 138, 139, 159, 159, 165, 165, 167, 174, 179, 183, 195, 239, 241, 259, 261, 263, 267, 267, 295, 295, 299, 302, 302, 308, 315, 316, 325, 330, 343, 344, 394, 407, 412, 414, 415, 417, 421, 436, 458, 496, 497, 527, 529, 545, 549, 569, 608, 615, 662, 689], "ζ = 1/4*": [48, 54, 67, 88, 101, 106, 110, 115, 126, 128, 130, 134, 161, 172, 174, 176, 178, 180, 190, 194, 206, 229, 237, 259, 265, 269, 272, 279, 287, 292, 294, 298, 305, 307, 315, 321, 322, 330, 334, 364, 375, 393, 409, 420, 422, 433, 437, 453, 468, 492, 500, 507, 526, 537, 541, 555, 625, 633, 659, 685], "ζ = 1/2": [83, 83, 86, 86, 98, 98, 116, 116, 119, 119, 127, 127, 166, 166, 194, 194, 198, 198, 206, 206, 209, 209, 254, 254, 264, 264, 271, 271, 286, 286, 290, 290, 309, 309, 320, 320, 326, 327, 359, 359, 377, 377, 401, 401, 452, 452, 465, 465, 472, 472, 503, 503, 525, 525, 533, 533, 646, 646, 667, 667]}, "(0, 0, ζ)": {"ζ = 0": [0, 0, 0, 78, 84, 104, 110, 117, 131, 133, 138, 139, 153, 159, 165, 165, 166, 174, 179, 185, 194, 238, 241, 253, 259, 262, 267, 281, 288, 295, 299, 299, 302, 303, 315, 316, 325, 330, 343, 344, 398, 407, 412, 414, 415, 417, 421, 436, 480, 489, 497, 527, 528, 539, 549, 569, 608, 614, 662, 689], "ζ = 1/4*": [38, 39, 64, 77, 88, 100, 113, 118, 127, 131, 133, 135, 155, 159, 166, 167, 169, 170, 179, 194, 209, 227, 234, 255, 259, 262, 266, 279, 284, 289, 294, 297, 304, 307, 317, 318, 322, 331, 338, 339, 402, 403, 406, 416, 416, 425, 431, 442, 479, 488, 490, 519, 530, 537, 551, 566, 614, 617, 669, 687], "ζ = 1/2": [63, 63, 71, 71, 113, 113, 115, 115, 124, 124, 126, 126, 148, 148, 168, 168, 176, 176, 195, 196, 211, 211, 244, 245, 260, 260, 270, 270, 279, 279, 294, 294, 313, 313, 314, 315, 328, 328, 333, 333, 401, 402, 413, 413, 422, 422, 452, 452, 470, 470, 503, 503, 534, 534, 559, 559, 620, 620, 681, 681]}}, "density_of_states": {"bin_width_cm-1": 40, "percent_of_modes": [0, 3, 12, 5, 10, 8, 8, 12, 7, 6, 3, 5, 7, 6, 0, 2, 5, 1]}, "mean_frequency_cm-1": 309, "mean_frequency_by_element_cm-1": {"La": 129, "Fe": 260, "Ga": 237, "O": 389}, "debye_temperature_of_the_mean_frequency_K": 593, "widest_gap_cm-1": 39, "branch_groups": [{"branches": 56, "range_cm-1": [0, 569], "kinetic_energy_percent": {"O": 57, "La": 21, "Fe": 11, "Ga": 11}}, {"branches": 4, "range_cm-1": [608, 689], "kinetic_energy_percent": {"O": 96}}], "zero_point_energy_meV_per_atom": 57.5, "vibrational_free_energy_meV_per_atom": {"50 K": 57, "100 K": 56, "200 K": 45, "298 K": 27, "600 K": -68, "1000 K": -250}, "vibrational_entropy_J_per_K_mol_atoms": {"50 K": 1.4, "100 K": 5.4, "200 K": 14.3, "298 K": 21.7, "600 K": 37.3, "1000 K": 49.5}, "isochoric_heat_capacity_J_per_K_mol_atoms": {"50 K": 3.3, "100 K": 8.9, "200 K": 16.7, "298 K": 20.3, "600 K": 23.6, "1000 K": 24.4}, "isochoric_specific_heat_at_298_K_J_per_g_K": 0.406, "mean_on_site_force_constant_N_per_m": {"La": 180, "Fe": 252, "Ga": 265, "O": 163}, "rms_displacement_along_one_axis_at_298_K_Å": {"La": 0.072, "Fe": 0.062, "Ga": 0.059, "O": 0.082}, "rms_displacement_along_one_axis_at_0_K_Å": {"La": 0.034, "Fe": 0.037, "Ga": 0.035, "O": 0.057}, "rms_displacement_by_axis_at_298_K_Å": {"La": {"a": 0.07, "b": 0.074, "c": 0.07}, "Fe": {"a": 0.061, "b": 0.062, "c": 0.062}, "Ga": {"a": 0.059, "b": 0.059, "c": 0.058}, "O": {"a": 0.08, "b": 0.085, "c": 0.081}}}, "ground_state": {"method": "r²SCAN+U", "program": "dft", "energy_above_hull_meV_per_atom": 11, "magnetic_order": "antiferromagnetic"}, "notes_on_the_results": {"notes": ["The optical frequencies at Γ are without the shift of the longitudinal modes, which takes none above the highest.", "The zone's boundary is listed only where a wave doubles the cell. The softest mode there has 75% of its kinetic energy on La and 13% on O, and moves the atoms mostly along b. La moves furthest.", "The forces are those of its calculated antiferromagnetic order at 0 K."]}, "run_times": {"this_property": ["r²SCAN+U single point, 289 runs (spin-polarised): from 62 s (40 atoms, 4×4×4 k-mesh) to 3.6 min (80 atoms, 32 k-points) on 16 vCPUs (AMD EPYC), summing to 12 h.", "PBEsol+U single point, 2 runs (40 atoms, spin-polarised): 16 s (16 k-points) and 39 s (90 k-points) on 16 vCPUs (AMD EPYC).", "PBEsol+U relaxation (40 atoms, 16 k-points, spin-polarised, 6 steps): 29 s on 16 vCPUs (AMD EPYC).", "PBEsol+U single point with band energies, 3 runs (40 atoms, 90 k-points, spin-polarised): from 39 s (bands at 17 k-points) to 80 s (bands at 93 k-points) on 16 vCPUs (AMD EPYC), summing to 2.9 min.", "PBEsol+U DFPT permittivity and Born charges with their ground state (40 atoms, 36 k-points, further k-points of its own for the field's response, spin-polarised): 2.6 min on 16 vCPUs (AMD EPYC).", "phonopy, phonon spectrum and thermal properties from given force constants (20 atoms): 9 s on 4 vCPUs (AMD EPYC).", "phonopy, phonon density of states from given force constants (20 atoms): 5 s on 4 vCPUs (AMD EPYC).", "phonopy, phonon dispersion from given force constants (20 atoms): 2 s on 4 vCPUs (AMD EPYC).", "Together these used 188 vCPU-hours."]}}